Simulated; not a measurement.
{"formula": "Co2NiRh", "space_group": "I4/mmm", "property": "optical response and colour of a metal", "method": {"name": "r²SCAN", "program": "dft", "known_error": "In our tests on 21 metals, its reflectance near 633 nm missed the measured one by 4 percentage points in the median, but by 19 to 28 in copper, TiN and AuAl₂, and in an earlier test by 38 in VN."}, "notes": ["The spectrum is that of independent particles, without local fields or spin–orbit coupling. The free electrons' damping isn't calculated, but taken as 0.1 eV. The transitions between bands are smeared by 0.1 eV, and their lifetimes, which would smooth peaks and dips, are left out.", "A reflectance is a flat surface's at normal incidence, and the colour is that of its mirror reflection in daylight. They and ε are means over polarisations. The film is free-standing and has that mean ε, and the sunlight is AM1.5G. The sphere is far smaller than the wavelength, and a value for a range is a mean over photon energy.", "These are the figures of the magnetic order that is given, and can change much with that order. The plasma energy and colour can be far off if the moments are false.", "The lowest plasmon is taken as the first energy at which ε₁ rises through zero with an ε₂ under 2, or under 5 if that zero is sharp.", "The remaining notes are on the crystal's structure and ground state.", "r²SCAN puts the magnetic metals Cr, Fe and Co too low in energy beside many of their compounds, so one that has been made can seem unstable, most of all where that element is among its competing phases.", "r²SCAN can give a metal moments that are too large, or that the real one lacks, and can choose the wrong order."], "caution": "The crystal's structure or ground state is in some doubt; see the notes after the results.", "structure": {"cell": {"a": 3.623, "c": 7.164}, "sites": [["Co", "4d", 0, 0.5, 0.25], ["Ni", "2a", 0, 0, 0], ["Rh", "2b", 0, 0, 0.5]], "relaxed_in": "r²SCAN", "starting_structure": "a calculated one from the Alexandria database"}, "values": {"unscreened_plasma_energy_of_free_electrons_eV": 6.28, "least_unscreened_plasma_energy_over_polarisations_eV": 6.03, "polarisation_of_plasmon_and_onset": "none, as they are those of the mean ε", "lowest_plasmon_eV": null, "interband_onset_eV": null, "reflectance_percent": {"450 nm": 66, "550 nm": 63, "633 nm": 66, "650 nm": 67}, "permittivity_at_633_nm": {"ε1": -11, "ε2": 25}, "interband_ε2": {"0.5 eV": 77, "0.75 eV": 56, "1 eV": 50, "1.25 eV": 37, "1.5 eV": 32, "2 eV": 24, "3 eV": 15, "5 eV": 5.2}, "plasmonic_quality_−ε1/ε2_at_633_nm": 0.43, "colour_CIELAB": {"L*": 84, "a*": 2, "b*": -1, "C*": 2}, "sunlight_absorbed_by_an_opaque_piece_percent": 29, "daylight_through_a_10_nm_film_percent": 17, "width_of_hyperbolic_range_eV": 0.0, "absorption_of_a_small_sphere_in_water_um2_per_um3": {"400 to 700 nm": 12, "700 to 1350 nm": 3.4}, "mean_interband_ε2_from_800_to_2500_nm": 48}, "ground_state": {"method": "r²SCAN", "program": "dft", "energy_above_hull_meV_per_atom": 23, "magnetic_order": "ferromagnetic"}, "notes_on_the_results": {"notes": ["The free electrons' plasma energy is 6.28 eV (6.4 across c and 6.0 along c). The mean ε₁ first rises through zero at 9.40 eV, but with an ε₂ of 2.5 that is too damped to count as a plasmon. With such a loss a zero counts only if its width is under a fifth of its energy, and this one's width is more than that energy. The mean ε has no plasmon up to 24 eV.", "The mean ε₂ of the transitions between bands is already over 1 at 0.3 eV, the lowest energy that is looked at, so no onset is given.", "At 633 nm, depending on the polarisation, it reflects 67% across c and 64% along c, a contrast of 3 points.", "The absorption of a small sphere of it in water has no strong, clear peak between 0.5 and 5 eV, but rises to 99 μm² per μm³ by 5 eV. The sphere's plasmon needs ε₁ near −3.5 and a small ε₂.", "The remaining notes are on the crystal's structure and ground state.", "The ground state leaves out spin–orbit coupling, which is strong on Rh, and can change or remove the moments, and with them the order and any gap."]}, "run_times": {"this_property": ["r²SCAN single point with independent-particle optics (4 atoms, 4,500 k-points, 2,250-point k-mesh for the optics, 75 bands, k·p interpolation between the k-points, spin-polarised): 4.0 min on 4 vCPUs (Intel Xeon)."]}}